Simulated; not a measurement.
{"formula": "SrRhSn5", "space_group": "P4/mmm", "property": "relaxed structure and formation energy", "method": {"name": "r²SCAN", "program": "dft", "known_error": "On alloys and other crystals with few anions or none in our tests, it missed measured formation enthalpies by 0.05 eV per atom and volumes by 1.5% on average. Its competing phases and elements may have used any of our builds. Put on one zero, their energies agreed within 0.13 meV per atom in nine of ten, but about one magnetic run in fifty ended in another state."}, "notes": ["A learned potential took the relaxation's first steps, and DFT finished it. No distortion of lower symmetry was looked for, except any that an order of spins or orbitals brings, so the crystal may be unstable against one.", "The values with spin–orbit coupling rest on a further run, with no atom moved. All the others leave it out.", "The hull is built from a list of measured and predicted phases of these elements, in the same method. Most of those were relaxed by a learned potential and then loosely by DFT, which in a few left the potential's cell as it was.", "In our tests the cohesive energies of 22 transition metals missed by 0.4 eV per atom on average, and a compound carries its elements' errors in proportion.", "The states at the Fermi level are averaged over about 0.1 eV.", "A label such as Sn1 counts that element's sites, in the structure's order.", "The formation energy is relative to fcc Sr (ferromagnetic in r²SCAN, unlike the real metal; the moments lower that metal by about 8 meV per Sr atom), fcc Rh and grey Sn.", "Our list of phases has no other structure of this formula, so none was compared.", "r²SCAN puts grey tin, the reference for Sn, about 0.1 eV per atom too far below white tin, the metal (against the real difference in Mehl et al., arXiv:2010.07168). So a metal's formation energy can be about 0.1 eV too high for each Sn atom, as our fit to measured intermetallics also finds, with a wide scatter. That changes its energy above the hull only where elemental Sn is a competing phase."], "values": {"formation_energy_eV_per_atom": -0.353, "energy_above_hull_meV_per_atom": 81, "cohesive_energy_eV_per_atom": 3.72, "band_gap_eV": 0.0, "states_at_fermi_level_per_eV_per_atom": 0.28, "unenhanced_sommerfeld_coefficient_mJ_per_K2_per_mol_of_atoms": 0.65, "density_g_per_cm3": 7.39, "volume_Å3_per_atom": 25.16, "magnetic_order": "none", "formation_energy_with_spin_orbit_eV_per_atom": -0.349, "band_gap_with_spin_orbit_eV": 0.0, "states_at_fermi_level_with_spin_orbit_per_eV_per_atom": 0.28, "dimensions_of_bonding": 3, "is_polar": false, "nearest_neighbours_Å": {"Rh–Sn": 2.8, "Sr–Sn": 3.35}, "neighbours": {"Sr": "12 Sn (4 at 3.35 and 8 at 3.39 Å) [cuboctahedron]", "Rh": "8 Sn at 2.80 Å [cube]", "Sn1": "4 Sr at 3.35 Å and 8 Sn at 3.39 Å [cuboctahedron]", "Sn2": "2 Rh at 2.80 Å, 7 Sn (1 at 3.00, 4 at 3.35 and 2 at 3.39 Å) and 2 Sr at 3.39 Å"}, "shortest_distances_of_other_pairs_Å": {"Sr–Rh": 3.93}, "lowest_mixture_of_other_formulas": [{"formula": "SrSn2", "space_group": "P6_3mc", "share_of_atoms": 0.429, "formation_energy_eV_per_atom": -0.604, "structure_is_by_analogy": true}, {"formula": "RhSn2", "space_group": "Fm-3m", "share_of_atoms": 0.429, "formation_energy_eV_per_atom": -0.407, "structure_is_by_analogy": true}, {"formula": "Sn", "share_of_atoms": 0.143}], "energy_above_that_mixture_meV_per_atom": 81}, "structure": {"cell": {"a": 4.733, "c": 7.864}, "sites": [["Sr", "1a", 0, 0, 0], ["Rh", "1b", 0, 0, 0.5], ["Sn", "1c", 0.5, 0.5, 0], ["Sn", "4i", 0, 0.5, 0.3095]], "relaxed_in": "r²SCAN", "before_relaxation": {"source": "a calculated one from the Alexandria database", "space_group": "P4/mmm", "cell": {"a": 4.764, "c": 7.914}, "sites": [["Sr", "1a", 0, 0, 0], ["Rh", "1b", 0, 0, 0.5], ["Sn", "1c", 0.5, 0.5, 0], ["Sn", "4i", 0, 0.5, 0.3086]]}}, "notes_on_the_results": {"notes": ["No lower state came from starting with parallel or opposed spins."]}, "run_times": {"relaxation_and_ground_state": ["The learned potential PET-MAD, first guess at the structure, which DFT may not use (7 atoms): 17 s on 4 vCPUs (AMD EPYC).", "r²SCAN single point, 9 runs: from 9 s (7 atoms, 75 k-points, spin-polarised) to 23 s (14 atoms, 128 k-points, spin-polarised, light settings) on 4 vCPUs (AMD EPYC), summing to 2.0 min.", "r²SCAN single point (14 atoms, 96 k-points, spin-polarised, light settings): 8 s on 16 vCPUs (AMD EPYC).", "r²SCAN relaxation (7 atoms, 216 k-points, 4 steps): 12 s on 4 vCPUs (AMD EPYC).", "r²SCAN single point with band energies (7 atoms, 294 k-points, bands at 144 k-points): 14 s on 4 vCPUs (Intel Xeon).", "r²SCAN single point with density of states (7 atoms, 108 k-points, 864-point k-mesh for the density of states): 11 s on 4 vCPUs (AMD EPYC).", "r²SCAN+SOC single point with density of states (7 atoms, 108 k-points, 864-point k-mesh for the density of states): 19 s on 16 vCPUs (AMD EPYC).", "Together these used 19 vCPU-minutes."]}}